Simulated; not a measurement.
{"property": "how strain changes a point defect's energies", "host": "fcc Al", "formula": "Al", "defect": "Ta on a site of Al", "symbol": "Ta_Al", "method": "Plane-wave PAW DFT, in a supercell of 108 sites with 8×8×8 k-points, Methfessel–Paxton smearing of 0.2 eV and the defect's own symmetry, at 0 K and without vibrations, dispersion or spin–orbit coupling. It started on that site and was rattled and relaxed, and no other site was searched. PBEsol relaxed the atoms to 0.005 eV/Å without strain, and to 0.01 at each strain of the series. r²SCAN and RPBE each moved the atoms again, without strain. Each method has its own lattice and elastic constants, and its cutoff's middle is 390 eV in PBEsol, 450 eV in r²SCAN and 390 eV in RPBE. Each relaxed cell was searched for lower electronic states of that symmetry. A strained one starts from the unstrained structure and magnetic order, so another form may come lower under strain. Dipoles come from the stress less the perfect supercell's, averaged over the defect's own symmetry.", "known_error": "On about 4×4×4 k-points the main method (PBEsol, or RPBE in Fe, Co and Ni) missed 63 measured volumes of solutes and vacancies in elemental metals by just over 25% of their mean size on average, with every clear sign right, which narrowly fails a mark that was set beforehand. It was worst in iron and for both vacancies that were checked, whose contractions came out about twice the measured ones. No compound was checked. The series' departures from straight lines depend on the k-mesh, and are unsure.", "definitions": "Strain and stress are positive in tension. The conventional cell's a lies along x and its b in the plane of x and y, and tensors are listed as xx, yy, zz, yz, xz and xy. The elastic dipole is minus the formation energy's slope in the strain, with the atoms' chemical potentials fixed. The relaxation volume is that energy's slope in the pressure, where 1 Å³ is 6.24 meV/GPa. It's the crystal's change of volume at a fixed number of sites. An atom's listed neighbours are only its nearest, and may leave out bonds that are over about a tenth longer. Under biaxial strain the crystal is a film on the named plane with a free face, and under uniaxial stress a bar along the named direction with free sides, both by linear elasticity.", "notes": [], "host_crystal": {"space_group": "Fm-3m", "a_b_c_Å": {"PBEsol": [4.015, 4.015, 4.015], "r²SCAN": [3.994, 3.994, 3.994], "RPBE": [4.065, 4.065, 4.065]}, "volume_per_atom_Å3": {"PBEsol": 16.18, "r²SCAN": 15.93, "RPBE": 16.8}, "bulk_modulus_GPa": {"PBEsol": 82, "r²SCAN": 92, "RPBE": 76}, "elastic_constants_in_PBEsol_GPa": {"C11": 118, "C12": 64, "C44": 36}}, "structure_in_PBEsol": {"point_group_within_0.04_Å": "m-3m", "in_words": "One Ta has 12 Al at 2.81 Å, and lies on a site of Al, which in the perfect crystal has 12 neighbours at a mean 2.84 Å.", "nearest_atoms_Å": ["Ta 0.00 0.00 0.00", "Al 1.99 1.99 0.00", "Al 1.99 0.00 1.99", "Al 1.99 0.00 -1.99", "Al -1.99 1.99 0.00", "Al -1.99 -1.99 0.00", "Al 0.00 -1.99 -1.99", "Al -1.99 0.00 1.99", "Al 0.00 1.99 1.99", "Al 0.00 -1.99 1.99", "Al 1.99 -1.99 0.00", "Al -1.99 0.00 -1.99", "Al 0.00 1.99 -1.99"]}, "Bader_charges_and_volumes_in_PBEsol": "Ta -0.82 e and 22.4 Å³", "elastic_dipole_eV": {"PBEsol": [-0.1, -0.1, -0.1, 0.0, 0.0, 0.0], "r²SCAN": [0.9, 0.9, 0.9, 0.0, 0.0, 0.0], "RPBE": [0.0, 0.0, 0.0, 0.0, 0.0, 0.0]}, "relaxation_volume_Å3": {"PBEsol": -0.2, "r²SCAN": 1.6, "RPBE": 0.0}, "slopes_of_the_formation_energy": {"meV_per_%_of_biaxial_strain": {"(1 1 1)": {"PBEsol": 1, "r²SCAN": -11, "RPBE": 0}}, "meV_per_%_of_strain_under_uniaxial_stress": {"[1 0 0]": {"PBEsol": 0, "r²SCAN": -3, "RPBE": 0}}}, "agreement_of_the_methods": "Each of the defect's volumes and slopes has 3 methods. Of the 2 that aren't close to zero, they differ on the sign of 2 (the volume of the defect and the biaxial slope for the defect on (1 1 1)), and their range is a median 112% of the largest size.", "series_in_PBEsol": {"hydrostatic_pressure": {"volume_change_%": [-1.5, 0.0, 1.5], "pressure_GPa": [1.28, 0.0, -1.19], "defect": {"change_in_formation_energy_meV": [0, 0, 4], "mean_distance_from_Ta_to_its_12_nearest_Al_Å": [2.799, 2.809, 2.82]}}, "biaxial_strain_on_(1 1 1)": {"strain_%": [-2.0, -1.0, 0.0, 1.0, 2.0], "stress_GPa": [-3.16, -1.48, 0.0, 1.28, 2.36], "volume_change_per_unit_strain": 1.12, "defect": {"change_in_formation_energy_meV": [4, 2, 0, 10, 23], "mean_distance_from_Ta_to_its_12_nearest_Al_Å": [2.791, 2.802, 2.809, 2.816, 2.824]}}, "uniaxial_stress_along_[1 0 0]": {"strain_%": [-1.0, 0.0, 1.0], "stress_GPa": [-0.74, 0.0, 0.73], "volume_change_per_unit_strain": 0.3, "defect": {"change_in_formation_energy_meV": [-2, 0, -2], "mean_distance_from_Ta_to_its_12_nearest_Al_Å": [2.808, 2.809, 2.812]}}}, "run_times": ["PBEsol relaxation, in the DFT code (108 atoms): 22 s on 16 vCPUs (Intel Xeon).", "PBEsol relaxation and search for lower states of the perfect supercell, in the DFT code (108 atoms): 41 s on 16 vCPUs (AMD EPYC).", "PBEsol relaxation and search for lower states, in the DFT code (108 atoms): 161 s on 16 vCPUs (Intel Xeon).", "PBEsol relaxations and searches for lower states under strain of the perfect supercell, in the DFT code, 3 runs (108 atoms): 75 to 304 s each on 16 vCPUs (AMD EPYC).", "PBEsol relaxations and searches for lower states under strain, in the DFT code, 3 runs (108 atoms): 196 to 1,446 s each on 16 vCPUs (AMD EPYC, Intel Xeon).", "r²SCAN relaxation and search for lower states of the perfect supercell, in the DFT code (108 atoms): 57 s on 16 vCPUs (AMD EPYC).", "r²SCAN relaxation and search for lower states, in the DFT code (108 atoms): 259 s on 16 vCPUs (Intel Xeon).", "RPBE relaxation and search for lower states of the perfect supercell, in the DFT code (108 atoms): 39 s on 16 vCPUs (AMD EPYC).", "RPBE relaxation and search for lower states, in the DFT code (108 atoms): 147 s on 16 vCPUs (Intel Xeon)."]}